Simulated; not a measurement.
{"formula": "In2SiS3", "space_group": "P-1", "property": "phonon spectrum", "method": {"name": "harmonic phonons by finite displacements in r²SCAN+rVV10", "program": "The DFT code for the forces and phonopy 4.13 for the interpolation, with our own scripts for the force constants and sums", "known_error": "In our tests of r²SCAN on insulators without moments, the highest optical frequency at Γ, without any longitudinal shift, was typically 1.3% from the measured one (91 crystals) and the entropy at 298 K 1.2% (62), with nine in ten within about 6 and 4%, but one soft polar mode was 30% too low."}, "notes": ["The force constants are from frozen waves at 8 distinct wavevectors, on a superlattice that is at least 12 Å across.", "The LO–TO splitting is from Born charges and ε∞ found by perturbation theory with r²SCAN.", "The optical frequencies at Γ are without the shift of the longitudinal modes.", "The sums over the modes are given whether or not the crystal survives to each temperature, and leave out anharmonicity and thermal expansion.", "An instability between the calculated wavevectors could be missed, as could a weak one to a uniform strain.", "The Debye temperature is that of a Debye spectrum with the same mean frequency, and can lie far from the usual one, which rests on the sound waves.", "The dispersion's lines are in the reciprocal axes of the conventional cell, and run from Γ up to the wave that doubles the primitive cell. A point with * is interpolated, which is least sure for the lowest branches, and can make a real mode imaginary. At ζ = 0 the longitudinal modes have their shift for that direction.", "Wavevectors q are in the reciprocal axes of the conventional cell.", "The remaining notes are on the crystal's structure and ground state.", "The gap in r²SCAN+rVV10 is typically 20 to 30% too narrow, by our tests."], "caution": "Some of these results are doubtful; see the notes after them.", "structure": {"cell": {"a": 6.272, "b": 6.607, "c": 8.201, "alpha": 113.68, "beta": 93.75, "gamma": 101.52}, "sites": [["In", "2i", -0.0137, 0.1159, 0.3459], ["In", "2i", 0.2857, 0.738, 0.097], ["Si", "2i", 0.4506, 0.5716, 0.6821], ["S", "2i", 0.1219, 0.517, 0.724], ["S", "2i", 0.3246, 0.2708, 0.0784], ["S", "2i", 0.4984, 0.7499, 0.5097]], "relaxed_in": "r²SCAN+rVV10", "starting_structure": "a calculated one from the Alexandria database"}, "values": {"has_imaginary_modes": null, "highest_frequency_cm-1": 578, "optical_frequencies_at_gamma_cm-1": [19, 31, 44, 45, 48, 52, 52, 56, 58, 76, 82, 84, 113, 116, 122, 129, 131, 169, 175, 185, 209, 218, 227, 240, 279, 373, 387, 404, 493, 517, 544, 559, 571], "highest_longitudinal_frequency_at_gamma_cm-1": 578, "frequencies_at_zone_boundary_cm-1": {"q = (0, 0, 1/2)": [10, 28, 31, 33, 40, 42, 45, 50, 50, 55, 58, 66, 69, 82, 93, 107, 112, 121, 134, 139, 166, 185, 191, 214, 219, 228, 239, 284, 375, 386, 405, 508, 515, 555, 564, 573], "q = (0, 1/2, 1/2)": [10, 17, 33, 35, 40, 43, 46, 51, 52, 55, 61, 80, 83, 98, 105, 119, 121, 122, 134, 151, 167, 177, 204, 209, 223, 230, 239, 276, 374, 387, 397, 496, 528, 544, 556, 564], "q = (1/2, 1/2, 0)": [12, 20, 33, 36, 40, 48, 51, 55, 56, 62, 65, 81, 87, 100, 103, 116, 118, 128, 140, 150, 173, 187, 197, 206, 220, 230, 241, 274, 372, 387, 397, 494, 519, 547, 560, 564], "q = (0, 1/2, 0)": [15, 17, 23, 37, 40, 44, 47, 51, 58, 62, 69, 75, 84, 103, 103, 117, 122, 123, 134, 150, 170, 182, 202, 211, 221, 230, 239, 275, 373, 388, 397, 494, 524, 544, 560, 565], "q = (1/2, 0, 1/2)": [15, 31, 32, 35, 42, 44, 45, 49, 53, 55, 67, 69, 78, 82, 88, 103, 116, 124, 133, 145, 166, 186, 191, 192, 222, 228, 243, 280, 374, 387, 404, 500, 514, 555, 567, 570], "q = (1/2, 1/2, 1/2)": [16, 19, 34, 40, 45, 48, 49, 53, 55, 62, 67, 80, 92, 102, 107, 121, 122, 129, 142, 154, 172, 185, 194, 200, 218, 231, 240, 272, 373, 387, 397, 493, 519, 545, 563, 564], "q = (1/2, 0, 0)": [21, 26, 28, 31, 40, 42, 47, 49, 51, 60, 65, 74, 83, 89, 91, 103, 124, 126, 128, 150, 168, 172, 193, 201, 216, 226, 242, 278, 372, 387, 404, 493, 514, 549, 572, 573]}, "dispersion_cm-1": {"(ζ, 0, 0)": {"ζ = 0": [0, 0, 0, 25, 31, 44, 45, 49, 52, 54, 56, 59, 76, 84, 104, 115, 116, 122, 130, 142, 169, 175, 185, 209, 220, 227, 246, 279, 374, 387, 404, 497, 517, 544, 571, 575], "ζ = 1/4*": [14, 19, 26, 30, 36, 39, 47, 49, 52, 56, 58, 66, 81, 86, 95, 110, 120, 123, 130, 148, 168, 173, 190, 203, 220, 227, 244, 279, 373, 387, 404, 495, 515, 547, 572, 573], "ζ = 1/2": [21, 26, 28, 31, 40, 42, 47, 49, 51, 60, 65, 74, 83, 89, 91, 103, 124, 126, 128, 150, 168, 172, 193, 201, 216, 226, 242, 278, 372, 387, 404, 493, 514, 549, 572, 573]}, "(0, ζ, 0)": {"ζ = 0": [0, 0, 0, 20, 31, 44, 45, 49, 52, 54, 56, 76, 76, 84, 95, 116, 122, 123, 129, 134, 169, 175, 200, 209, 222, 227, 243, 279, 373, 387, 404, 496, 521, 544, 560, 571], "ζ = 1/4*": [13, 16, 23, 28, 35, 42, 45, 47, 56, 58, 64, 73, 83, 93, 100, 116, 121, 123, 134, 141, 169, 179, 203, 206, 221, 229, 241, 277, 373, 387, 401, 495, 523, 544, 560, 568], "ζ = 1/2": [15, 17, 23, 37, 40, 44, 47, 51, 58, 62, 69, 75, 84, 103, 103, 117, 122, 123, 134, 150, 170, 182, 202, 211, 221, 230, 239, 275, 373, 388, 397, 494, 524, 544, 560, 565]}, "(0, 0, ζ)": {"ζ = 0": [0, 0, 0, 31, 34, 44, 45, 52, 52, 56, 56, 59, 76, 82, 84, 116, 122, 125, 130, 144, 169, 175, 185, 209, 227, 231, 249, 279, 375, 387, 404, 510, 517, 544, 567, 571], "ζ = 1/4*": [11, 17, 30, 31, 36, 43, 44, 49, 52, 54, 55, 64, 76, 77, 89, 113, 118, 122, 132, 140, 168, 184, 187, 207, 226, 230, 242, 282, 375, 387, 405, 509, 516, 549, 565, 572], "ζ = 1/2": [10, 28, 31, 33, 40, 42, 45, 50, 50, 55, 58, 66, 69, 82, 93, 107, 112, 121, 134, 139, 166, 185, 191, 214, 219, 228, 239, 284, 375, 386, 405, 508, 515, 555, 564, 573]}}, "density_of_states": {"bin_width_cm-1": 40, "percent_of_modes": [13, 20, 13, 9, 8, 9, 5, 0, 0, 7, 2, 0, 5, 4, 5]}, "mean_frequency_cm-1": 195, "mean_frequency_by_element_cm-1": {"In": 55, "Si": 384, "S": 225}, "debye_temperature_of_the_mean_frequency_K": 374, "widest_gap_cm-1": 87, "branch_groups": [{"branches": 20, "range_cm-1": [0, 154], "kinetic_energy_percent": {"In": 59, "S": 35}}, {"branches": 7, "range_cm-1": [165, 250], "kinetic_energy_percent": {"S": 86, "Si": 12}}, {"branches": 1, "range_cm-1": [272, 284], "kinetic_energy_percent": {"S": 75, "Si": 25}}, {"branches": 1, "range_cm-1": [371, 376], "kinetic_energy_percent": {"S": 93}}, {"branches": 1, "range_cm-1": [386, 388], "kinetic_energy_percent": {"Si": 55, "S": 45}}, {"branches": 1, "range_cm-1": [397, 405], "kinetic_energy_percent": {"S": 100}}, {"branches": 2, "range_cm-1": [492, 528], "kinetic_energy_percent": {"Si": 61, "S": 39}}, {"branches": 3, "range_cm-1": [543, 578], "kinetic_energy_percent": {"Si": 65, "S": 35}}], "zero_point_energy_meV_per_atom": 36.2, "vibrational_free_energy_meV_per_atom": {"50 K": 34, "100 K": 27, "200 K": 2, "298 K": -33, "600 K": -183, "1000 K": -439}, "vibrational_entropy_J_per_K_mol_atoms": {"50 K": 8.9, "100 K": 17.8, "200 K": 30.2, "298 K": 38.7, "600 K": 55.1, "1000 K": 67.6}, "isochoric_heat_capacity_J_per_K_mol_atoms": {"50 K": 10.2, "100 K": 15.5, "200 K": 20.3, "298 K": 22.3, "600 K": 24.2, "1000 K": 24.7}, "isochoric_specific_heat_at_298_K_J_per_g_K": 0.379, "mean_on_site_force_constant_N_per_m": {"In": 28, "Si": 300, "S": 134}, "rms_displacement_along_one_axis_at_298_K_Å": null, "rms_displacement_along_one_axis_at_0_K_Å": null, "rms_displacement_by_axis_at_298_K_Å": null}, "ground_state": {"method": "r²SCAN+rVV10", "program": "dft", "energy_above_hull_meV_per_atom": 90, "magnetic_order": "none"}, "notes_on_the_results": {"notes": ["The zone's boundary is listed only where a wave doubles the cell. The softest mode there has 81% of its kinetic energy on In and 16% on S. In moves furthest.", "A mode at Γ or on the zone's boundary is too soft, beside the calculation's noise, to be sure of its frequency or that it's real, so the displacements are unsettled and may be far off, and the sums at 50 to 200 K are less sure than the rest.", "The remaining notes are on the crystal's structure and ground state.", "Another structure of this formula, one built by analogy with a form of Tl₂SiS₃, in space group P-1 too but with its atoms arranged differently, lies 6 meV per atom below the crystal."]}, "run_times": {"this_property": ["r²SCAN+rVV10 single point, 163 runs: from 9 s (12 atoms, 96 k-points) to 26 s (24 atoms, 48 k-points) on 16 vCPUs (AMD EPYC), summing to 49 min.", "r²SCAN DFPT permittivity and Born charges with their ground state (12 atoms, 60 k-points, further k-points of its own for the field's response): 3.1 min on 4 vCPUs (Intel Xeon Platinum 8488C).", "phonopy, phonon spectrum and thermal properties from given force constants (12 atoms): 14 s on 4 vCPUs (Intel Xeon).", "phonopy, phonon density of states from given force constants (12 atoms): 6 s on 4 vCPUs (Intel Xeon).", "phonopy, phonon dispersion from given force constants (12 atoms): 2 s on 4 vCPUs (Intel Xeon).", "Together these used 13 vCPU-hours."]}}